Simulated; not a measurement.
{"formula": "Al4C2SeS", "space_group": "I-4", "property": "vacancy", "of": {"defect": "Al vacancy", "charge": 0}, "method": {"name": "r²SCAN supercell, relaxed in a fixed cell", "program": "dft", "known_error": "In 25 pure metals the vacancy's energy was 0.3 eV from the measured one on average and up to 1.1 eV off, and five vacancies other than O's in compounds with a gap were 0.2 to 1.1 eV too low; no alloy or metallic compound was checked, and of magnetic compounds only two oxides, whose O vacancies were 0.3 and 0.9 eV too high."}, "notes": ["Only the neutral defect was calculated, though in a crystal with a gap a charged one may cost less.", "The remaining notes are on the crystal's structure and ground state.", "The gap in r²SCAN is typically 20 to 30% too narrow, by our tests."], "values": {"formation_energy_with_its_atom_put_in_its_element_eV": null, "element_as": null, "change_of_net_moment_muB": null}, "structure": {"cell": {"a": 5.099, "c": 9.741}, "sites": [["Al", "8g", 0.1685, 0.2448, 0.1273], ["C", "2a", 0, 0, 0], ["C", "2c", 0, 0.5, 0.25], ["Se", "2b", 0, 0, 0.5], ["S", "2d", 0, 0.5, 0.75]], "relaxed_in": "r²SCAN", "starting_structure": "a calculated one from the Open Quantum Materials Database"}, "ground_state": {"method": "r²SCAN", "program": "dft", "energy_above_hull_meV_per_atom": 8, "magnetic_order": "none"}, "notes_on_the_results": {"notes": ["Its energy isn't settled. Of the 33 atoms over 5.1 Å away, it moves 1 by more than the 0.5 Å that is allowed. The largest such move is Se's 0.52 Å, so the supercell may be too small for it, or the crystal unstable. In a supercell of 64 atoms that repeats every 10.2 Å, the calculation gave 5.50 eV for the vacancy, against fcc Al (space group Fm-3m). The cell's net moment changed by 1.00 μB. A lone vacancy's energy in this crystal may be very different, so nothing here counts as a value. A learned potential (PET-OMat) gave DFT its first guess. A further starting structure for DFT had a new bond between two of the vacancy's anions. That gave no clearly lower form."]}, "run_times": {"this_property": ["The learned potential PET-OMat, relaxations of a supercell with a vacancy (63 atoms, 1 defect position): 39 s on 16 vCPUs (AMD EPYC).", "r²SCAN relaxation in a fixed cell, 9 runs (9 k-points): from 24 s (64 atoms, 6 steps) to 2.2 min (63 atoms, spin-polarised, 18 steps) on 16 vCPUs (AMD EPYC), summing to 8.9 min.", "r²SCAN single point, 10 runs (63 atoms, spin-polarised): from 24 s (9 k-points) to 39 s (16 k-points) on 16 vCPUs (AMD EPYC), summing to 4.9 min.", "r²SCAN single point, 2 runs (8 atoms): 6 s (72 k-points) and 8 s (128 k-points) on 4 vCPUs (AMD EPYC).", "Together these used 3.9 vCPU-hours.", "Its runs, timed or not, include those on the perfect crystal, but not any shared ones behind its element's energy."]}}